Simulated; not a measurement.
{"formula": "Ba2AgBi", "space_group": "Fm-3m", "property": "infrared spectrum", "method": {"name": "r²SCAN+rVV10, from the harmonic vibrations at Γ and the Born charges, with the response to a field in r²SCAN", "program": "dft", "known_error": "In our tests of r²SCAN on 200 measured infrared and Raman lines of 41 crystals, half of the frequencies were within 1.6% and nine in ten within 7%, soft ones worst, but no intensity was compared with a measurement."}, "notes": ["By symmetry, the optical modes are T2g, seen in Raman spectra alone; and 2T1u, seen in infrared spectra alone.", "Only a few kinds of bond are examined in naming a mode's motion, so it may also stretch others.", "The lines are at their harmonic, transverse frequencies. Stability away from Γ wasn't calculated. Intensities are areas, averaged over directions and for a mole of the formula as it's written. A relative one has the largest as 100, and is null where symmetry forbids the line. Only the main shares of the kinetic energy are given.", "The values leave out spin–orbit coupling."], "caution": "Some of these results are doubtful; see the notes after them.", "values": {"infrared_active_lines": 2, "strongest_line_cm-1": null}, "structure": {"cell": {"a": 8.346}, "sites": [["Ba", "8c", 0.25, 0.25, 0.25], ["Ag", "4a", 0, 0, 0], ["Bi", "4b", 0.5, 0.5, 0.5]], "relaxed_in": "r²SCAN+rVV10", "starting_structure": "a calculated one from the Alexandria database"}, "ground_state": {"method": "r²SCAN+rVV10", "program": "dft", "energy_above_hull_meV_per_atom": 48, "magnetic_order": "none"}, "notes_on_the_results": {"notes": ["In r²SCAN+rVV10 the gap is only 0.27 eV, under the 0.3 eV that we ask of an infrared spectrum. So the spectrum's numbers are only as calculated, and none but the number of lines counts as a value.", "The Born charges, as means over directions and each element's atoms, are 2.90 for Ba, −0.66 for Ag and −5.14 for Bi. A flat surface's strongest phonon polariton, at which the permittivity is −1, lies at 100 cm⁻¹.", "The remaining notes are on the crystal's structure and ground state.", "In r²SCAN+rVV10, a gap as narrow as this crystal's is often half the real one, or less."]}, "run_times": {"this_property": ["r²SCAN+rVV10 finite-difference Γ-point phonons with their ground state (4 atoms, 7×7×7 k-mesh): 39 s on 16 vCPUs (Intel Xeon).", "r²SCAN DFPT permittivity and Born charges with their ground state (4 atoms, 7×7×7 k-mesh, 11×11×11 k-mesh for the density and further k-points of its own for the field's response): 56 s on 4 vCPUs (Intel Xeon 6975P-C).", "Together these used 14 vCPU-minutes."]}}